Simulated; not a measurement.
{"formula": "CsSmGeSe4", "space_group": "P2_12_12_1", "property": "the band gap in LAK, TASK, mTASK or HLE17, semilocal stand-ins for a hybrid", "method": {"name": "a meta-GGA made for gaps, starting from the crystal as relaxed in r²SCAN+rVV10", "program": "VASP 6.6.1", "settings": {"functional": "HLE17"}, "run_in": "HLE17", "in_general": "Each meta-GGA is self-consistent on the ground state's structure and magnetic order, without spin–orbit coupling. Against measured gaps, our mean signed errors for s–p semiconductors and for insulators over 4.5 eV were: TASK +0.1 and −0.5 eV, mTASK +0.4 and +0.5, LAK −0.2 and −2.4, HLE17 −0.3 and −1.7, and r²SCAN −0.6 and −2.5. All were low for oxides with empty d shells, and TASK averaged −0.7 in oxides and fluorides. VASP gives the levels, and our own scripts find the band edges. Any check in GPAW calls Libxc through a wrapper of our own for LAK and HLE17, and makes some of its PAW files afresh.", "caveats": ["HLE17's authors scaled its exchange and correlation empirically, partly to match semiconductors' measured band gaps, and this crystal may have been among those used.", "Our PAW files hold the 4f electrons of Sm in the core, as those of a trivalent ion, so its 4f moments and levels are left out unless a method treats that shell by name."]}, "structure": {"cell": {"a": 6.713, "b": 7.075, "c": 18.255}, "sites": [["Cs", "4a", -0.0012, 0.0085, 0.0304], ["Sm", "4a", 0.2066, 0.5165, 0.7265], ["Ge", "4a", 0.2113, 0.0186, 0.336], ["Se", "4a", 0.0541, 0.7385, 0.8568], ["Se", "4a", 0.0636, 0.5154, 0.0867], ["Se", "4a", 0.0953, 0.2574, 0.8498], ["Se", "4a", 0.1037, 0.0812, 0.2161]], "relaxed_in": "r²SCAN+rVV10", "starting_structure": "a measured one from the Crystallography Open Database"}, "values": {"band_gap_in_HLE17_in_eV": 2.08, "excess_of_the_least_direct_gap_over_the_band_gap_in_HLE17_in_eV": 0}, "notes_on_the_results": {"notes": ["Band gap in HLE17, by VASP, on the structure that r²SCAN+rVV10 gave: 2.08 eV, direct, at Γ.", "Band gap in r²SCAN+rVV10 itself, by our DFT code in the ground state: 2.05 eV, indirect, from Γ to the zone-boundary point k = (0.5, 0, 0). Here k is in the reciprocal axes of the conventional cell."]}, "run_times": {"this_calculation": ["VASP, HLE17 ground state and band-edge search (28 atoms, 12 k-points): 18 min on 16 vCPUs (Intel Xeon)."]}}